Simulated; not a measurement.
{"formula": "Na2PdO2", "space_group": "Immm", "property": "point defect", "of": {"defect": "Cl on O's site"}, "method": {"name": "r²SCAN supercell at one k-point, searched from several starting structures in PBEsol, corrected for its size, and set against HSE06's band edges", "program": "VASP 6.6.1, with our DFT code for the band edges and the permittivity, and pydefect 0.10.1 for the correction"}, "notes": ["Charges from +1 to −1 were calculated, in a supercell of 60 atoms whose images lie 9.5 Å apart. There, at one mean-value k-point, away from Γ, VASP relaxed twelve defect structures with PBEsol, and then, with r²SCAN, the best at each charge that the defect held. A relaxation stops, often at its first step in the second functional, once it is predicted to gain under 4 meV more in the first or 8 meV in the second, and that gain is counted. One that runs out of steps may have up to 50 meV left. The size correction (after Kumagai and Oba) uses a static permittivity of 5.4 to 10.6 by axis.", "Each charge's spin was chosen at a k-point that splits degenerate levels, and in PBEsol unless another came close there, so a higher one may be the true one. Only the nearest neighbours are listed, so longer bonds may be left out. In such a compound of Pd, HSE06's gap may be too wide as well as too narrow, and the levels' depths err with it. The edges' error also passes into the formation energies of charged states, and of those with a shallow or localised carrier.", "The remaining notes are on the crystal's structure and ground state.", "In our tests on compounds of Rh, Ir, Pd, Pt or Au with oxygen or a halogen, the gap in r²SCAN was typically 30 to 50% narrower than HSE06's, which may itself be too wide."], "caution": "Some of these results are doubtful; see the notes after them.", "structure": {"cell": {"a": 3.071, "b": 4.549, "c": 9.63}, "sites": [["Na", "4i", 0, 0, 0.3201], ["Pd", "2a", 0, 0, 0], ["O", "4j", 0.5, 0, 0.14]], "relaxed_in": "r²SCAN", "starting_structure": "a calculated one, made by putting other elements into a structure from the Materials Project or the Crystallography Open Database and relaxing it with the learned potential PET-OMat"}, "values": {"host_band_gap_eV": 3.11, "stable_charges": [1, 0], "further_charges_may_be_stable": true, "transition_levels": [{"charges": "+1/0", "above_valence_band_eV": 1.82, "below_conduction_band_eV": 1.29}], "formation_energy_with_fermi_level_at_valence_band_top_eV": {"+1": 1.46, "0": 3.28}, "formation_energy_with_fermi_level_in_mid_gap_eV": 3.02, "growth_for_these_energies": {"favours_the_defect": "most", "chemical_potentials_from_elements_at_0_K_eV": {"Cl": -2.48, "O": -1.37}, "in_equilibrium_with": ["elemental Pd", "solid NaCl from the Materials Project"]}, "unpaired_electrons": {"+1": 0, "0": 1}, "capture_of_a_carrier": {"charge_before": 0, "captures": "hole", "zero_phonon_line_eV": 1.82, "relaxation_energy_eV": 0.48, "mean_phonon_energy_meV": 58, "huang_rhys_factor": 8.3, "classical_barrier_to_nonradiative_capture_eV": 0.92, "emission_peak_if_radiative_eV": 1.34, "emission_width_at_300_K_eV": 0.44}}, "ground_state": {"method": "r²SCAN", "program": "our DFT code", "energy_above_hull_meV_per_atom": 0, "magnetic_order": "none"}, "notes_on_the_results": {"notes": ["Aligned by the mean electrostatic potential, HSE06's valence-band top lies 0.90 eV below r²SCAN's, and its conduction-band bottom 0.65 eV above r²SCAN's, whose gap is 1.56 eV with the supercell's settings. Unless it is said below, a deep level stays put while those edges move, so its depth changes by that edge's shift.", "At a charge of +1, it has 2 Pd at 2.32 Å and 4 Na at 2.53 to 2.57 Å, where O had 2 Pd at 2.04 Å and 4 Na at 2.31 Å. At a charge of 0, with one unpaired electron and 59% of the atoms' spin on two Pd, it has 2 Pd at 2.35 Å and 4 Na at 2.52 Å, where O had 2 Pd at 2.04 Å and 4 Na at 2.31 Å, and lies 0.3 Å off the site. At a charge of −1, with two unpaired electrons and 65% of the atoms' spin on two Pd, it has 2 Pd at 2.42 Å and 4 Na at 2.50 Å, where O had 2 Pd at 2.04 Å and 4 Na at 2.31 Å, and lies 0.3 Å off the site.", "At a charge of 0 the defect can capture a hole from the valence-band top, which frees 1.82 eV. The atoms then move, by 1.4 amu^½ Å in mass-weighted distance, and give 0.48 eV to phonons, so the emission peaks at 1.34 eV. Of that relaxation, 0.20 eV is the correction for the cell's size, mostly for the ions' polarisation beyond it. The motion and its forces are only those within the cell. By the forces that set off that motion, the phonons' mean energy is 58 meV, and so the Huang–Rhys factor is 8.3. That makes the band 0.39 eV wide at half its height in the cold, and 0.44 eV at 300 K. The two states' parabolas cross 0.92 eV up, which is the classical barrier to capture without light. Any error in HSE06's gap passes into these energies. Stiff modes rule the phonons' mean energy, so the Huang–Rhys factor is a lower bound. In our tests in GaN, this method's emission peaks were 0.15 to 0.9 eV too low.", "At a charge of −1, but for the move of the conduction-band bottom to HSE06's, electrons are bound hardly more deeply than in the perfect crystal, if at all, and may lie on the host. So that charge isn't counted. Whether a charge more negative than 0 is stable isn't known, since that turns on an energy that this method can't give.", "These numbers aren't settled, and are only for information. With the Fermi level at the valence-band top, the formation energy came out at 5.65 eV at a charge of −1. Counted from the valence-band top, the runs put the level (0/−1) at 2.36 eV.", "Cl₂ and O₂ are taken as no richer than at 1000 K and 1 bar, and all else is at 0 K. The supercell's shape and volume were held, and the strain around this Cl reaches its images, so the formation energies may be too high or too low."], "on_the_method": {"known_error": "Twenty donors' levels were 0.15 eV from measured ones on average, but the seven deeper than 0.1 eV were 0.4 off and the worst 1.4; formation energies were 0.5 eV off for Schottky and Frenkel pairs, nearly all in halides, and a like calculation of neutral oxygen vacancies was 0.8 eV off."}}, "run_times": {"this_property": ["Our DFT code, r²SCAN single point (5 atoms, 135 k-points): 7 s on 4 vCPUs (Intel Xeon).", "Our DFT code, HSE06 single point with band energies (5 atoms, 135 k-points, bands at 7 k-points): 34 s on 16 vCPUs (Intel Xeon).", "Our DFT code, r²SCAN single point with band energies (5 atoms, 384 k-points, bands at 4 k-points): 8 s on 4 vCPUs (Intel Xeon).", "Our DFT code, r²SCAN DFPT Γ-point phonons, permittivity and Born charges with their ground state (5 atoms, 240 k-points, further k-points of its own for the field's response): 12 s on 16 vCPUs (Intel Xeon).", "pydefect, finite-size charge corrections, 14 runs: 2 to 3 s each on 4 vCPUs, summing to 31 s.", "Its runs, timed or not, include those on the perfect crystal, and any on an element, but not those behind its hull of competing phases."]}}